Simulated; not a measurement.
{"formula": "CsScCl3", "space_group": "P6_3/mmc", "property": "plasma frequency and Fermi velocity", "method": {"name": "r²SCAN+rVV10", "program": "The DFT code and BoltzTraP2 26.3.1", "known_error": "In our tests on 28 metals, its plasma frequencies missed the measured ones by 13% in the median and were mostly too high, most of all in the magnets Fe and FeSn, at 1.7 and 2.6 times the measured."}, "notes": ["BoltzTraP2 interpolated the bands from 444 irreducible k-points. The sums over the Fermi surface are at 300 K, without spin–orbit coupling. The plasma frequency is Drude's, unscreened. All electrons are taken to have one mean free path λ, which isn't calculated. Correlations that make electrons heavier are left out.", "These are the figures of the magnetic order that is given, and can change much with that order.", "The remaining notes are on the crystal's structure and ground state.", "Without a U, r²SCAN+rVV10 can turn an insulating oxide or halide with moments into a metal.", "r²SCAN+rVV10 can give a metal moments that are too large, or that the real one lacks, and can choose the wrong order."], "caution": "Some of these results are doubtful; see the notes after them.", "values": {"plasma_frequency_eV": 2.24, "rms_fermi_velocity_1e5_m_per_s": 3.89, "resistivity_times_mean_free_path_1e-16_ohm_m2": 54.2, "lowest_plasma_frequency_eV": 0.76, "highest_plasma_frequency_eV": 3.73, "resistivity_times_mean_free_path_along_best_axis_1e-16_ohm_m2": 24.8, "resistivity_times_mean_free_path_along_worst_axis_1e-16_ohm_m2": 134, "spin_polarisation_of_current_percent": 23}, "structure": {"cell": {"a": 7.368, "c": 5.904}, "sites": [["Cs", "2c", "1/3", "2/3", 0.25], ["Sc", "2a", 0, 0, 0], ["Cl", "6h", 0.8345, 0.669, 0.25]], "relaxed_in": "r²SCAN+rVV10", "starting_structure": "a measured one from the Crystallography Open Database"}, "ground_state": {"method": "r²SCAN+rVV10", "program": "dft", "energy_above_hull_meV_per_atom": 4, "magnetic_order": "ferromagnetic", "kind_of_order_is_decided_in_this_method": false}, "notes_on_the_results": {"notes": ["The plasma frequency is 0.76 eV in the ab plane and 3.73 along c, with a root mean square of 2.24.", "The resistivity times λ is 134 × 10⁻¹⁶ Ω m² in the ab plane and 24.8 along c, with a harmonic mean of 54.2.", "The mean plasma frequency is 1.76 eV for the majority spin and 1.39 eV for the minority spin, which add in squares. In these sums the two spins have 0.25 and 0.11 states per eV and atom, with root-mean-square velocities of 3.66 and 4.38 × 10⁵ m/s. With one relaxation time, the current's spin polarisation is 23%, in favour of the majority spin.", "Its free electrons move almost only along one direction. Such a metal often opens a gap by a Peierls distortion, which needs a larger cell or less symmetry than the relaxation allows."]}, "run_times": {"this_property": ["r²SCAN+rVV10 single point with band energies, 7 runs (10 atoms, 441 k-points, spin-polarised): from 13 s (bands at 40 k-points) to 32 s (bands at 320 k-points) on 16 vCPUs (AMD EPYC), summing to 2.7 min.", "BoltzTraP2, band interpolation and Boltzmann transport, 4 runs (10 atoms, 9 bands): from 4 s (72 irreducible k-points) to 7 s (444 irreducible k-points) on 4 vCPUs (AMD EPYC), summing to 22 s.", "Together these used 44 vCPU-minutes."]}}